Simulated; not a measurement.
{"formula": "K3PO4·7H2O", "space_group": "P2_1", "property": "effective masses", "method": {"name": "r²SCAN without spin–orbit coupling or phonons, as the bare bands' conductivity masses, averaged over each edge's carriers at 300 K", "program": "The DFT code and BoltzTraP2 26.3.1", "known_error": "We have no test on bands as narrow as its holes', whose masses depend strongly on the functional, and whose real carriers often hop as small polarons, while in our tests the electrons' masses of 12 semiconductors were 8% off HSE06's."}, "notes": ["A carrier's mass is the harmonic mean over directions.", "The distance to the next band is the least at one k-point, among the states within 0.1 eV of the edge.", "A density-of-states mass gives the effective density of states at 300 K, and can lie under the conductivity mass where a band isn't parabolic.", "Values are capped at 50 mₑ. A heavier mass is only rough, and the interpolation's noise can make it far too light.", "The remaining notes are on the crystal's structure and ground state.", "The gap in r²SCAN is typically 20 to 30% too narrow, by our tests."], "caution": "Some of these results are doubtful; see the notes after them.", "values": {"electron_mass_mₑ": 0.53, "electron_masses_by_direction_mₑ": {"along b": 0.52, "at 10° from [10−1]": 0.53, "at 5° from [101]": 0.54}, "electron_density_of_states_mass_mₑ": 0.52, "effective_density_of_conduction_states_at_300_K_per_cm3": 9.5e+18, "conduction_bottom_at": "Γ", "distance_to_the_next_conduction_band_eV": 1.69, "hole_mass_mₑ": 32, "hole_masses_by_direction_mₑ": {"along b": 15, "along c": 42, "normal to the bc plane": "over 50"}, "hole_density_of_states_mass_mₑ": 16, "effective_density_of_valence_states_at_300_K_per_cm3": 1.7e+21, "valence_top_at": "Γ", "distance_to_the_next_valence_band_eV": 0.0}, "structure": {"cell": {"a": 7.838, "b": 9.311, "c": 8.428, "beta": 108.93}, "sites": [["K", "2a", 0.0265, 0, 0.3161], ["K", "2a", 0.0745, 0.1273, 0.7673], ["K", "2a", 0.3545, 0.6045, 0.1241], ["H", "2a", 0.0389, 0.3237, 0.4142], ["H", "2a", 0.0749, 0.7786, 0.9373], ["H", "2a", 0.1155, 0.2027, 0.1343], ["H", "2a", 0.1596, 0.7684, 0.6055], ["H", "2a", 0.2629, 0.3481, 0.3466], ["H", "2a", 0.2942, 0.4724, 0.4783], ["H", "2a", 0.3314, 0.9692, 0.9906], ["H", "2a", 0.3251, 0.8467, 0.8569], ["H", "2a", 0.3423, 0.2987, 0.9523], ["H", "2a", 0.3505, 0.4163, 0.8166], ["H", "2a", 0.3437, 0.1025, 0.5137], ["H", "2a", 0.3471, 0.7865, 0.4594], ["H", "2a", 0.3666, 0.9618, 0.6243], ["H", "2a", 0.4026, 0.8792, 0.3313], ["P", "2a", 0.4749, 0.1493, 0.2479], ["O", "2a", 0.0053, 0.6948, 0.9499], ["O", "2a", 0.0311, 0.7607, 0.5377], ["O", "2a", 0.2122, 0.4413, 0.3671], ["O", "2a", 0.2667, 0.8816, 0.9369], ["O", "2a", 0.2781, 0.381, 0.8851], ["O", "2a", 0.311, 0.1772, 0.3085], ["O", "2a", 0.3103, 0.8102, 0.3402], ["O", "2a", 0.3275, 0.0619, 0.6156], ["O", "2a", 0.3899, 0.776, 0.6928], ["O", "2a", 0.412, 0.1394, 0.0549], ["O", "2a", 0.4337, 0.5066, 0.6766]], "relaxed_in": "r²SCAN", "starting_structure": "a measured one, of the deuterated compound, from the Crystallography Open Database"}, "ground_state": {"method": "r²SCAN", "program": "dft", "energy_above_hull_meV_per_atom": 0, "magnetic_order": "none"}, "notes_on_the_results": {"notes": ["Holes, whose edge lies at Γ: 14.7 mₑ along b, 42.3 along c and over 500 normal to the bc plane, with a harmonic mean of 32.0. Their density-of-states mass, with all bands and valleys, is 16.4 mₑ. At the edge's own wavevector, the next band lies 0.08 eV lower. Among the states within 0.1 eV of the edge, that vertical distance falls to zero.", "A check of the slopes at some points suggests that the interpolation makes the holes about 8% too heavy."]}, "run_times": {"this_property": ["r²SCAN single point with band energies, 6 runs (58 atoms, 16 k-points): from 11 s (bands at 1 k-point) to 2.6 min (bands at 320 k-points) on 16 vCPUs (AMD EPYC), summing to 7.9 min.", "BoltzTraP2, band interpolation and Boltzmann transport (58 atoms, 7 bands, 291 irreducible k-points): 4 s on 4 vCPUs (AMD EPYC).", "Together these used 2.1 vCPU-hours."]}}